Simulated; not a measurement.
{"formula": "LuCoSn", "space_group": "Pnma", "property": "Mössbauer parameters", "of": {"nucleus": "119Sn"}, "method": {"name": "r²SCAN", "program": "dft", "known_error": "In our tests its isomer shifts missed 27 measured ones by 0.12 mm/s on average, and its splittings were typically a quarter off, and too large for tin(II)."}, "notes": ["The parameters are for atoms at rest. Velocities are for the γ ray of 23.87 keV. The splitting has the sign of eQVzz, for the excited level's tabulated quadrupole moment Q of −132 mb (Stone, IAEA, INDC(NDS)-0833, 2021).", "The hyperfine field rests on the calculated magnetic order, leaves out its orbital and dipolar parts, and isn't given as a value. At Sb in Pd₂MnSb it was 15% too large (Phys. Rev. C 13, OSTI 7362589).", "The isomer shift is against CaSnO₃ or SnO₂, from the density at the nucleus by a straight line that is fitted to the measured shifts of 27 sites. How well it ranks similar crystals hasn't been tested.", "Spin–orbit coupling is left out, which can move the gradients at and beside Lu and Sn. In our tests it moved some heavy elements' by next to nothing, and Bi's in Bi₂Se₃ by over half.", "The gradients are those of the magnetic state, whose order, uneven filling of the orbitals or slight distortion can give a site a gradient or an asymmetry that the structure's symmetry forbids.", "The remaining notes are on the crystal's structure and ground state.", "r²SCAN puts the magnetic metals Cr, Fe and Co too low in energy beside many of their compounds, so one that has been made can seem unstable, most of all where that element is among its competing phases.", "A non-collinear magnetic order, of which none was calculated, may be lower.", "r²SCAN can give a metal moments that are too large, or that the real one lacks, and can choose the wrong order."], "values": {"sites": {"Sn": {"isomer_shift_mm_per_s": 1.58, "quadrupole_splitting_mm_per_s": -0.54, "Vzz_1e21_V_per_m2": 6.37, "asymmetry": 0.41, "Vzz_axis": "at 85° to its shortest bond (to Co)", "contact_hyperfine_field_T": null}}}, "structure": {"cell": {"a": 7.114, "b": 4.528, "c": 7.39}, "sites": [["Lu", "4c", 0.0216, 0.25, 0.2153], ["Co", "4c", 0.341, 0.25, 0.9352], ["Sn", "4c", 0.2137, 0.25, 0.6023]], "relaxed_in": "r²SCAN", "starting_structure": "a calculated one from the Materials Project"}, "ground_state": {"method": "r²SCAN", "program": "dft", "energy_above_hull_meV_per_atom": 5, "magnetic_order": "antiferromagnetic"}, "notes_on_the_results": {"notes": ["At Sn the calculation gives a contact hyperfine field of size 5.5 T.", "By Löwdin's projections, Sn's valence shell holds 1.30 s and 3.27 p electrons, of which the p orbital along the axis of Vzz holds 1.08 electrons, and the two across it 1.10 each on average. These counts move charge from anions to cations, so they compare only between sites with like neighbours, and to about 0.03 electron. In our tests an imbalance of under 0.2 electron followed the gradient poorly. In a few test crystals an s electron was worth about +3.6 mm/s of shift, and a p electron −0.4."]}, "run_times": {"this_property": ["r²SCAN single point with electric field gradients, 2 runs (12 atoms, spin-polarised): 1.8 min (400 k-points) and 3.4 min (770 k-points) on 16 vCPUs (AMD EPYC).", "r²SCAN single point (12 atoms, 400 k-points, spin-polarised): 2.1 min on 16 vCPUs (AMD EPYC).", "Together these used 2.0 vCPU-hours."]}}